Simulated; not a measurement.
{"formula": "TiZn2", "space_group": "Fd-3m", "property": "electric field gradients and quadrupole couplings", "method": {"name": "r²SCAN", "program": "dft", "known_error": "In our tests on 74 crystals, none a known magnet or with a U, 83 quadrupole couplings lay typically 10% from the measured ones, but small ones can be far off, and in four salts with nearly degenerate d orbitals Fe's Mössbauer splittings were mostly 1.6 to 3 times too large."}, "notes": ["The gradients are for atoms at rest. Vzz is the tensor's principal value of largest size. A coupling is the size of eQVzz/h, for the isotope's tabulated quadrupole moment Q (Stone, IAEA, INDC(NDS)-0833, 2021).", "The gradients are those of the magnetic state, whose order, uneven filling of the orbitals or slight distortion can give a site a gradient or an asymmetry that the structure's symmetry forbids. Where it makes a site's atoms differ, the largest is given. An NQR line leaves out the hyperfine field of that order, which would split it.", "The remaining notes are on the crystal's structure and ground state.", "r²SCAN can give a metal moments that are too large, or that the real one lacks, and can choose the wrong order."], "values": {"sites": {"Ti": {"Vzz_1e21_V_per_m2": 0.0}, "Zn": {"Vzz_1e21_V_per_m2": 1.87, "asymmetry": 0.0, "Vzz_axis": "along ⟨111⟩", "isotope": "67Zn", "quadrupole_coupling_size_MHz": 5.53, "highest_NQR_line_MHz": 1.66}}}, "structure": {"origin_choice": 2, "cell": {"a": 7.077}, "sites": [["Ti", "8a", 0.125, 0.125, 0.125], ["Zn", "16d", 0.5, 0.5, 0.5]], "relaxed_in": "r²SCAN", "starting_structure": "a calculated one from the Open Quantum Materials Database"}, "ground_state": {"method": "r²SCAN", "program": "dft", "energy_above_hull_meV_per_atom": 0, "magnetic_order": "ferromagnetic"}, "notes_on_the_results": {"notes": ["Among the atoms of Zn, Vzz lies along 4 different directions."]}, "run_times": {"this_property": ["r²SCAN single point with electric field gradients, 2 runs (6 atoms, spin-polarised): 30 s (13×13×13 k-mesh) and 44 s (16×16×16 k-mesh) on 4 vCPUs (AMD EPYC)."]}}